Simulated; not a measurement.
{"formula": "Sc4GeTe2Se", "space_group": "P2/m", "property": "plasma frequency and Fermi velocity", "method": {"name": "r²SCAN", "program": "The DFT code and BoltzTraP2 26.3.1", "known_error": "In our tests on 28 metals, its plasma frequencies missed the measured ones by 13% in the median and were mostly too high, most of all in the magnets Fe and FeSn, at 1.7 and 2.6 times the measured."}, "notes": ["BoltzTraP2 interpolated the bands from 2232 irreducible k-points. The sums over the Fermi surface are at 300 K, without spin–orbit coupling. The plasma frequency is Drude's, unscreened. All electrons are taken to have one mean free path λ, which isn't calculated. Correlations that make electrons heavier are left out."], "values": {"plasma_frequency_eV": 3.25, "rms_fermi_velocity_1e5_m_per_s": 4.51, "resistivity_times_mean_free_path_1e-16_ohm_m2": 22.1, "lowest_plasma_frequency_eV": 2.46, "highest_plasma_frequency_eV": 3.7, "resistivity_times_mean_free_path_along_best_axis_1e-16_ohm_m2": 17.7, "resistivity_times_mean_free_path_along_worst_axis_1e-16_ohm_m2": 37.0}, "structure": {"cell": {"a": 6.93, "b": 3.997, "c": 7.057, "beta": 109.07}, "sites": [["Sc", "2m", 0.2521, 0, 0.7837], ["Sc", "2n", 0.2303, 0.5, 0.2165], ["Ge", "1a", 0, 0, 0], ["Te", "1f", 0, 0.5, 0.5], ["Te", "1g", 0.5, 0, 0.5], ["Se", "1e", 0.5, 0.5, 0]], "relaxed_in": "r²SCAN", "starting_structure": "a calculated one from the Alexandria database"}, "ground_state": {"method": "r²SCAN", "program": "dft", "energy_above_hull_meV_per_atom": 6, "magnetic_order": "none"}, "notes_on_the_results": {"notes": ["The plasma frequency is 3.70 eV at 4° from a, 3.46 along b and 2.46 at 4° from the normal to the ab plane, with a root mean square of 3.25. On their own k-mesh, these sums have 0.46 states per eV and atom at the Fermi level.", "The resistivity times λ is 17.7 × 10⁻¹⁶ Ω m² at 3° from a, 19.1 along b and 37.0 at 3° from the normal to the ab plane, with a harmonic mean of 22.1."]}, "run_times": {"this_property": ["r²SCAN single point with band energies, 7 runs (8 atoms, 240 k-points): from 10 s (bands at 113 k-points) to 43 s (bands at 2,232 k-points) on 16 vCPUs (AMD EPYC), summing to 2.1 min.", "BoltzTraP2, band interpolation and Boltzmann transport, 4 runs (8 atoms, 4 bands): from 2 s (113 irreducible k-points) to 19 s (2,232 irreducible k-points) on 4 vCPUs (Intel Xeon), summing to 27 s.", "Together these used 35 vCPU-minutes."]}}